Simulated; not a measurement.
{"formula": "Mg2P2Se6", "space_group": "R-3", "property": "point defect", "of": {"defect": "interstitial H"}, "method": {"name": "HSE06 supercell at one k-point, with the atoms held where r²SCAN+rVV10 left them after a search in PBEsol, and corrected for its size", "program": "VASP 6.6.1, with our DFT code for the band gap and the permittivities, and pydefect 0.10.1 for the correction", "known_error": "Hydrogen's levels were 0.09 eV from measured ones on average in eight semiconductors, though in wide gaps it came out deep where a shallow state is also seen."}, "notes": ["Charges from +1 to −1 were calculated, in a supercell of 50 atoms whose images lie 10.0 Å apart. There, at one mean-value k-point, away from Γ, VASP relaxed eleven defect structures with PBEsol, and then, with r²SCAN+rVV10, the best at each charge that the defect held. A relaxation stops, often at its first step in the second functional, once it is predicted to gain under 4 meV more in the first or 8 meV in the second, and that gain is counted. One that runs out of steps may have up to 50 meV left. The size correction (after Kumagai and Oba) uses a static permittivity of 5.0 to 10.5 by axis.", "Only its likeliest places were calculated, so a lower one may have been missed. Only the nearest neighbours are listed, so longer bonds may be left out.", "The remaining notes are on the crystal's structure and ground state.", "The gap in r²SCAN+rVV10 is typically 20 to 30% too narrow, by our tests."], "caution": "Some of these results are doubtful; see the notes after them.", "values": {"host_band_gap_eV": 3.01, "stable_charges": [1, -1], "transition_levels": [{"charges": "+1/-1", "above_valence_band_eV": 1.39, "below_conduction_band_eV": 1.62}]}, "structure": {"cell": {"a": 6.394, "c": 20.234}, "sites": [["Mg", "6c", 0, 0, 0.1678], ["P", "6c", 0, 0, 0.4451], ["Se", "18f", 0.0016, 0.3384, 0.2514]], "relaxed_in": "r²SCAN+rVV10", "starting_structure": "a measured one from the Crystallography Open Database"}, "ground_state": {"method": "r²SCAN+rVV10", "program": "our DFT code", "energy_above_hull_meV_per_atom": 0, "magnetic_order": "none"}, "notes_on_the_results": {"notes": ["VASP then ran HSE06 on three of the defect's structures and on the perfect cell, with the atoms held. Those are the states that were stable in r²SCAN or might become so, and the hybrid hasn't tested any other charge. The valence-band top is the perfect cell's highest level, moved by r²SCAN's step from its k-point to the true top, and the gap of 3.0 eV is HSE06's by our DFT code.", "As the Fermi level rises through the gap, the defect's charge goes from +1 to −1. (+1/−1) lies 1.39 eV above the valence-band top and 1.62 eV below the conduction-band bottom. It takes more than one electron at once (negative U), and there the charge 0 lies 0.50 eV higher.", "Counting from the valence-band top, the study from r²SCAN+rVV10's energies, in the same gap, has (+1/−1) at 1.32 eV.", "At a charge of +1, it has 1 Se at 1.54 Å. At a charge of −1, it has 1 P at 1.40 Å.", "HSE06 often makes so wide a gap too narrow, by a few tenths of an eV or, in the widest, by over 2 eV, so levels may lie further from one edge or both than is given, and one just inside the true gap may be missed."]}, "run_times": {"this_property": ["Our DFT code, r²SCAN single point, 2 runs (10 atoms): 6 s (50 k-points) and 24 s (196 k-points) on 4 vCPUs (Intel Xeon).", "Our DFT code, r²SCAN single point with band energies, 4 runs (10 atoms): from 7 s (50 k-points, bands at 45 k-points) to 22 s (50 k-points, bands at 65 k-points) on 4 vCPUs, summing to 48 s.", "Our DFT code, HSE06 single point with band energies (10 atoms, 50 k-points, bands at 4 k-points): 74 s on 16 vCPUs (AMD EPYC).", "Our DFT code, r²SCAN DFPT Γ-point phonons, permittivity and Born charges with their ground state (10 atoms, 81 k-points, further k-points of its own for the field's response): 52 s on 16 vCPUs (AMD EPYC).", "pydefect, finite-size charge corrections, 13 runs: 2 to 3 s each on 4 vCPUs (Intel Xeon), summing to 27 s.", "Its runs, timed or not, include those on the perfect crystal, and the semilocal search for the defect's structures."]}}